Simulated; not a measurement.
{"formula": "Sc2Mo4Al3C3", "space_group": "Cmcm", "property": "orbital make-up of the electronic states", "method": {"name": "r²SCAN, with Löwdin's projections of the states", "program": "our DFT code", "known_error": "In our tests on 61 crystals, our DFT code and VASP agreed within 0.05 eV on a centre and 1 point on a share nine times in ten, but another choice of orbitals often changes a share by 10 to 60% of itself, and typically moves a centre by 0.1 eV, or by 0.3 for an early metal's d and 0.7 for a metal's p."}, "notes": ["Our DFT code projects the states on free atoms' orbitals, made orthogonal by Löwdin's method, and our own script averages over energy, so counts and shares are approximate.", "A shell's centre is the mean energy of the middle 80% of its filled states, over all its element's atoms, and its marks are the means around their 10% and 90% points. Its count includes its share of the bonds, so a formally empty shell has one too.", "Energies are from the Fermi level, and states are counted down to −17 eV. A shell may have gaps between its marks, so its centre is a mean and needn't be a level. Weight in a distant band can pull a mark far out, and the centre too.", "Densities of states are of both spins, and are converged to about 5%, except beside narrow peaks and in dips. Those at the Fermi level are averaged over about 0.1 eV, so beside a steep edge they take in its tail.", "The rest of the states lies in shells that aren't named, such as most elements' outer s, or in no orbital, as between the atoms. Most metals' empty p shells aren't projected on, so their neighbours' counts and shares take in part of that weight.", "The d shell of Sc is wide enough to take in part of the neighbours' states, so its weight in the filled states and at the Fermi level can be too high."], "values": {"filled_shells": {"Sc 3d": {"electrons_per_atom": 1.8, "centre_eV": -2.31, "lower_mark_eV": -7.0, "upper_mark_eV": -0.3}, "Mo 4d": {"electrons_per_atom": 5.2, "centre_eV": -3.25, "lower_mark_eV": -7.3, "upper_mark_eV": -0.5}, "Al 3p": {"electrons_per_atom": 2.4, "centre_eV": -3.21, "lower_mark_eV": -7.0, "upper_mark_eV": -1.0}, "C 2p": {"electrons_per_atom": 3.1, "centre_eV": -4.66, "lower_mark_eV": -6.0, "upper_mark_eV": -2.5}}, "states_at_the_fermi_level_per_eV_per_atom": 0.56, "mean_states_per_eV_per_atom_in_ranges_from_the_fermi_level": {"−1.5 to 0 eV": 0.47, "−0.3 to 0 eV": 0.59, "0 to 0.3 eV": 0.51, "0 to 1.5 eV": 0.45}, "shares_at_the_fermi_level_percent": {"Mo 4d": 63, "Sc 3d": 16, "Al 3p": 9, "C 2p": 5, "the rest": 7}, "states_at_the_fermi_level_per_eV_per_atom_of_its_element": {"Sc 3d": 0.52, "Mo 4d": 1.06, "Al 3p": 0.2, "C 2p": 0.11}}, "structure": {"cell": {"a": 9.359, "b": 5.371, "c": 13.535}, "sites": [["Sc", "8f", 0, 0.3379, 0.1107], ["Mo", "16h", 0.1616, 0.1725, 0.5789], ["Al", "4c", 0, 0.8126, 0.25], ["Al", "8g", 0.2431, 0.0826, 0.25], ["C", "4a", 0, 0, 0], ["C", "8e", 0.3318, 0, 0]], "relaxed_in": "r²SCAN", "starting_structure": "a calculated one from the Materials Project"}, "ground_state": {"method": "r²SCAN", "program": "our DFT code", "energy_above_hull_meV_per_atom": 0, "magnetic_order": "none"}, "notes_on_the_results": {"notes": ["Within 1.5 eV of the Fermi level the density of states, per eV and atom and averaged over about 0.1 eV, is highest (0.61) at −0.30 eV. Within 1.5 eV of the Fermi level it is lowest (0.31) at −0.80 eV."]}, "run_times": {"this_property": ["Our DFT code, r²SCAN single point with density of states (24 atoms, 192 k-points, 980-point k-mesh for the density of states): 56 s on 16 vCPUs (AMD EPYC)."]}}